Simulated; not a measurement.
{"formula": "CaIrP", "space_group": "I4_1md", "property": "plasma frequency and Fermi velocity", "method": {"name": "r²SCAN", "program": "The DFT code and BoltzTraP2 26.3.1", "known_error": "In our tests on 28 metals, its plasma frequencies missed the measured ones by 13% in the median and were mostly too high, most of all in the magnets Fe and FeSn, at 1.7 and 2.6 times the measured."}, "notes": ["BoltzTraP2 interpolated the bands from 3159 irreducible k-points. The sums over the Fermi surface are at 300 K, without spin–orbit coupling. The plasma frequency is Drude's, unscreened. All electrons are taken to have one mean free path λ, which isn't calculated. Correlations that make electrons heavier are left out."], "values": {"plasma_frequency_eV": 3.15, "rms_fermi_velocity_1e5_m_per_s": 3.72, "resistivity_times_mean_free_path_1e-16_ohm_m2": 23.2, "lowest_plasma_frequency_eV": 2.83, "highest_plasma_frequency_eV": 3.31, "resistivity_times_mean_free_path_along_best_axis_1e-16_ohm_m2": 19.1, "resistivity_times_mean_free_path_along_worst_axis_1e-16_ohm_m2": 41.5}, "structure": {"cell": {"a": 4.162, "c": 13.241}, "sites": [["Ca", "4a", 0, 0, 0], ["Ir", "4a", 0, 0, 0.413], ["P", "4a", 0, 0, 0.585]], "relaxed_in": "r²SCAN", "starting_structure": "a calculated one, made by putting other elements into a structure from the Materials Project or the Crystallography Open Database and relaxing it with the learned potential PET-OMat"}, "ground_state": {"method": "r²SCAN", "program": "dft", "energy_above_hull_meV_per_atom": 62, "magnetic_order": "none"}, "notes_on_the_results": {"notes": ["The plasma frequency is 3.31 eV in the ab plane and 2.83 along c, with a root mean square of 3.15. On their own k-mesh, these sums have 0.53 states per eV and atom at the Fermi level.", "The resistivity times λ is 19.1 × 10⁻¹⁶ Ω m² in the ab plane and 41.5 along c, with a harmonic mean of 23.2.", "The remaining notes are on the crystal's structure and ground state.", "The crystal lies 62 meV per atom above another structure of this formula, one built by analogy with a form of SrIrP, in space group P2_13."]}, "run_times": {"this_property": ["r²SCAN single point with band energies, 2 runs (6 atoms, 400 k-points): 18 s (bands at 87 k-points) and 24 s (bands at 180 k-points) on 4 vCPUs (Intel Xeon).", "r²SCAN single point with band energies, 8 runs (6 atoms, 400 k-points): from 8 s (bands at 525 k-points) to 24 s (bands at 1,580 k-points) on 16 vCPUs, summing to 2.2 min.", "BoltzTraP2, band interpolation and Boltzmann transport, 5 runs (6 atoms, 4 bands): from 5 s (525 irreducible k-points) to 87 s (3,159 irreducible k-points) on 4 vCPUs (AMD EPYC), summing to 2.0 min.", "Together these used 47 vCPU-minutes."]}}